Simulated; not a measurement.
{"formula": "Pd3Au2B", "space_group": "Immm", "property": "plasma frequency and Fermi velocity", "method": {"name": "r²SCAN", "program": "The DFT code and BoltzTraP2 26.3.1", "known_error": "In our tests on 28 metals, its plasma frequencies missed the measured ones by 13% in the median and were mostly too high, most of all in the magnets Fe and FeSn, at 1.7 and 2.6 times the measured."}, "notes": ["BoltzTraP2 interpolated the bands from 1104 irreducible k-points. The sums over the Fermi surface are at 300 K, without spin–orbit coupling. The plasma frequency is Drude's, unscreened. All electrons are taken to have one mean free path λ, which isn't calculated. Correlations that make electrons heavier are left out."], "structure": {"cell": {"a": 2.957, "b": 4.215, "c": 14.227}, "sites": [["Pd", "2a", 0, 0, 0], ["Pd", "4i", 0, 0, 0.3974], ["Au", "4i", 0, 0, 0.2], ["B", "2d", 0.5, 0, 0.5]], "relaxed_in": "r²SCAN", "starting_structure": "a calculated one from the Alexandria database"}, "values": {"plasma_frequency_eV": 5.67, "rms_fermi_velocity_1e5_m_per_s": 7.7, "resistivity_times_mean_free_path_1e-16_ohm_m2": 12.4, "lowest_plasma_frequency_eV": 5.45, "highest_plasma_frequency_eV": 5.8, "resistivity_times_mean_free_path_along_best_axis_1e-16_ohm_m2": 10.8, "resistivity_times_mean_free_path_along_worst_axis_1e-16_ohm_m2": 14.3}, "ground_state": {"method": "r²SCAN", "program": "dft", "energy_above_hull_meV_per_atom": 23, "magnetic_order": "none"}, "notes_on_the_results": {"notes": ["The plasma frequency is 5.80 eV along a, 5.74 along b and 5.45 along c, with a root mean square of 5.67. On their own k-mesh, these sums have 0.31 states per eV and atom at the Fermi level.", "The resistivity times λ is 10.8 × 10⁻¹⁶ Ω m² along a, 12.5 along b and 14.3 along c, with a harmonic mean of 12.4."]}, "run_times": {"this_property": ["r²SCAN single point with band energies, 3 runs (6 atoms, 480 k-points): from 13 s (bands at 166 k-points) to 22 s (bands at 320 k-points) on 4 vCPUs (AMD EPYC), summing to 56 s.", "r²SCAN single point with band energies, 2 runs (6 atoms, 480 k-points): 8 s (bands at 410 k-points) and 14 s (bands at 1,104 k-points) on 16 vCPUs (AMD EPYC).", "BoltzTraP2, band interpolation and Boltzmann transport, 3 runs (6 atoms, 5 bands): from 10 s (166 irreducible k-points) to 13 s (1,104 irreducible k-points) on 4 vCPUs (AMD EPYC), summing to 34 s.", "Together these used 12 vCPU-minutes."]}}